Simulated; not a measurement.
{"formula": "InCrTe2", "space_group": "R-3m", "property": "magnetic ground state among collinear orders", "method": {"name": "r²SCAN+rVV10", "program": "dft", "known_error": "On metals of V to Ni other than oxides and halides in our tests, it told rightly whether a magnet has a net moment or is an antiferromagnet in 82 of 96, made strong magnets' net moments 14% too large on average, and gave moments to 13 of 22 that have no magnetic order. Its competing phases and elements may have used any of our builds. Put on one zero, their energies agreed within 0.13 meV per atom in nine of ten, but about one magnetic run in fifty ended in another state."}, "notes": ["The moments are spins alone, and a site's is that within a sphere whose radius is about 0.4 of its atom's shortest bond.", "The values with spin–orbit coupling rest on a further run, with no atom moved and the spins started along c. All the others leave it out.", "Plain r²SCAN's moments in the antiferromagnetic metals that we tested were about right where the measured ones are large, but 1 to 2 μB too high where those are about 2 μB or less. Plain r²SCAN also gives moments, small or large, to many metals that have no magnetic order.", "r²SCAN puts the magnetic metals Cr, Fe and Co too low in energy beside many of their compounds, so this crystal's energy above the hull may be too high."], "caution": "Some of these results are doubtful; see the notes after them.", "structure": {"cell": {"a": 4.179, "c": 21.188}, "sites": [["In", "3a", 0, 0, 0], ["Cr", "3b", 0, 0, 0.5], ["Te", "6c", 0, 0, 0.2364]], "relaxed_in": "r²SCAN+rVV10", "starting_structure": "a calculated one from the Alexandria database"}, "values": {"magnetic_order": "antiferromagnetic", "kind_of_order_is_decided_in_this_method": true, "net_moment_μB_per_formula_unit": 0.0, "site_moments_μB": {"Cr": [3.59, -3.59], "Te": [0.11, -0.11]}, "with_spin_orbit": {"sizes_of_spin_moments_μB": {"Cr": 3.6}}, "without_it_on_the_same_k_points": {"sizes_of_spin_moments_μB": {"Cr": 3.59}}, "list_of_orders": [{"order": "parallel spins", "energy_meV_per_magnetic_atom": 0}, {"order": "the ground state's order (spins opposed in none of the Cr–Cr pairs at 4.12 Å, none at 7.13 Å and all at 7.69 Å)", "energy_meV_per_magnetic_atom": 8.9}, {"order": "spins opposed in 1/3 of the Cr–Cr pairs at 4.12 Å, 2/3 at 7.13 Å and 1/6 at 7.69 Å", "energy_meV_per_magnetic_atom": 37}, {"order": "spins opposed in 2/3 of the Cr–Cr pairs at 4.12 Å, 1/3 at 7.13 Å and 1/3 at 7.69 Å", "energy_meV_per_magnetic_atom": 62}]}, "ground_state": {"method": "r²SCAN+rVV10", "program": "dft", "energy_above_hull_meV_per_atom": 52}, "notes_on_the_results": {"notes": ["By their coarse meshes of k-points, the list's energies can be several meV off.", "Spins are parallel out to 7.24 Å, and opposed in all of the Cr–Cr pairs at 7.46 Å and in none at 8.36 Å. The spins form alternating (001) layers, 7.1 Å apart.", "This is the lowest state found from six collinear starts. The list's distances and energies, per Cr, are from rougher runs with fewer k-points, on the structure relaxed from parallel spins. With the two compared states relaxed and with the full k-points, this state lies 7.0 meV per Cr below parallel spins. The list leaves out further states, from +75 up.", "This order ends lower than in the list, after a relaxation that strains the crystal by up to 3.4% and shifts atoms by up to 0.05 Å."]}}